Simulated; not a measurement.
{"formula": "ZrAu3Al2", "space_group": "P6_3/mmc", "property": "optical response and colour of a metal", "method": {"name": "r²SCAN", "program": "dft", "known_error": "In our tests on 21 metals, its reflectance near 633 nm missed the measured one by 4 percentage points in the median, but by 19 to 28 in copper, TiN and AuAl₂, and in an earlier test by 38 in VN."}, "notes": ["The spectrum is that of independent particles, without local fields or spin–orbit coupling. The free electrons' damping isn't calculated, but taken as 0.1 eV. The transitions between bands are smeared by 0.1 eV, and their lifetimes, which would smooth peaks and dips, are left out.", "A reflectance is a flat surface's at normal incidence, and the colour is that of its mirror reflection in daylight. They and ε are means over polarisations. The film is free-standing and has that mean ε, and the sunlight is AM1.5G. The sphere is far smaller than the wavelength, and a value for a range is a mean over photon energy. The dip is the lowest clear local minimum from 390 to 750 nm, and its place is only rough.", "r²SCAN puts the filled d bands of Au too high, so any transitions from them begin too low, in a true metal by some tenths of an eV.", "The lowest plasmon is taken as the first energy at which ε₁ rises through zero with an ε₂ under 2, or under 5 if that zero is sharp. The strongest peak of energy loss can lie far higher. Over 8 eV ε₁ often grazes zero, so the plasmon can be many eV wide, and another zero could have counted. Its energy hasn't been tested against measurement."], "values": {"unscreened_plasma_energy_of_free_electrons_eV": 3.77, "least_unscreened_plasma_energy_over_polarisations_eV": 3.02, "polarisation_of_plasmon_and_onset": "across c", "lowest_plasmon_eV": 14.16, "interband_onset_eV": null, "reflectance_percent": {"450 nm": 49, "550 nm": 53, "633 nm": 56, "650 nm": 56}, "permittivity_at_633_nm": {"ε1": -2.7, "ε2": 18}, "dip_in_reflectance": {"wavelength_nm": 420, "reflectance_percent": 44}, "interband_ε2": {"0.5 eV": 51, "0.75 eV": 56, "1 eV": 49, "1.25 eV": 31, "1.5 eV": 26, "2 eV": 18, "3 eV": 13, "5 eV": 8.4}, "plasmonic_quality_−ε1/ε2_at_633_nm": 0.15, "colour_CIELAB": {"L*": 78, "a*": 0, "b*": 5, "C*": 5}, "sunlight_absorbed_by_an_opaque_piece_percent": 41, "daylight_through_a_10_nm_film_percent": 27, "width_of_hyperbolic_range_eV": 0.0, "absorption_of_a_small_sphere_in_water_um2_per_um3": {"400 to 700 nm": 16, "700 to 1350 nm": 5.3}, "mean_interband_ε2_from_800_to_2500_nm": 43}, "structure": {"cell": {"a": 4.422, "c": 12.433}, "sites": [["Zr", "2b", 0, 0, 0.25], ["Au", "2a", 0, 0, 0], ["Au", "4f", "1/3", "2/3", 0.1344], ["Al", "4f", "1/3", "2/3", 0.5905]], "relaxed_in": "r²SCAN", "starting_structure": "a calculated one from the Alexandria database"}, "ground_state": {"method": "r²SCAN", "program": "dft", "energy_above_hull_meV_per_atom": 49, "magnetic_order": "none"}, "notes_on_the_results": {"notes": ["The free electrons' plasma energy is 3.77 eV (4.1 across c and 3.0 along c). The plasmon is given for light polarised across c, where the crystal conducts best. That polarisation's ε₁ first rises through zero at 1.37 eV, but with an ε₂ of 15 that is too damped to count as a plasmon. The lowest zero that is sharp, or has little loss, is the plasmon at 14.16 eV.", "Up to 8 eV, the mean ε₂ of the transitions between bands has a local peak of 59 at 0.8 eV. For light polarised across c, the ε₂ of the transitions between bands is already over 1 at 0.3 eV, the lowest energy that is looked at, so no onset is given. A clear window, in which it stays under 1 just above the plasmon, is looked for only where the plasmon lies under 5 eV.", "At 633 nm, by axis, ε is 3.3 + 18i across c and −15 + 20i along c. Depending on the polarisation, it reflects 49% across c and 70% along c, a contrast of 22 points by the unrounded values.", "The absorption of a small sphere of it in water has no strong, clear peak between 0.5 and 5 eV, but rises to 60 μm² per μm³ by 5 eV. The sphere's plasmon needs ε₁ near −3.5 and a small ε₂.", "From 1.37 eV to 3.67 eV, ε₁ is negative for one polarisation and positive for another, and that is the widest of several such stretches. But to count as hyperbolic it has to be larger in size than ε₂ in both, and no such range is 0.05 eV wide. Within that stretch it comes nearest at 2.76 eV, where ε is 4.8 + 15i across c and −5.4 + 8.3i along c."]}, "run_times": {"this_property": ["r²SCAN single point with independent-particle optics (12 atoms, 400 k-points, 149 bands, k·p interpolation between the k-points): 1.7 min on 4 vCPUs (AMD EPYC)."]}}